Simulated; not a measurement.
{"formula": "NbCuZnGa", "space_group": "Pmmm", "property": "optical response and colour of a metal", "method": {"name": "r²SCAN", "program": "dft", "known_error": "In our tests on 21 metals, its reflectance near 633 nm missed the measured one by 4 percentage points in the median, but by 19 to 28 in copper, TiN and AuAl₂, and in an earlier test by 38 in VN."}, "notes": ["The spectrum is that of independent particles, without local fields or spin–orbit coupling. The free electrons' damping isn't calculated, but taken as 0.1 eV. The transitions between bands are smeared by 0.1 eV, and their lifetimes, which would smooth peaks and dips, are left out.", "A reflectance is a flat surface's at normal incidence, and the colour is that of its mirror reflection in daylight. They and ε are means over polarisations. The film is free-standing and has that mean ε, and the sunlight is AM1.5G. The sphere is far smaller than the wavelength, and a value for a range is a mean over photon energy. The dip is the lowest clear local minimum from 390 to 750 nm, and its place is only rough.", "r²SCAN puts the filled d bands of Cu too high, so any transitions from them begin too low, in a true metal by some tenths of an eV.", "The lowest plasmon is taken as the first energy at which ε₁ rises through zero with an ε₂ under 2, or under 5 if that zero is sharp. The strongest peak of energy loss can lie far higher. Over 8 eV ε₁ often grazes zero, so the plasmon can be many eV wide, and another zero could have counted. Its energy hasn't been tested against measurement."], "values": {"unscreened_plasma_energy_of_free_electrons_eV": 4.49, "least_unscreened_plasma_energy_over_polarisations_eV": 3.93, "polarisation_of_plasmon_and_onset": "along a", "lowest_plasmon_eV": 15.94, "interband_onset_eV": null, "reflectance_percent": {"450 nm": 43, "550 nm": 41, "633 nm": 40, "650 nm": 40}, "permittivity_at_633_nm": {"ε1": 7.0, "ε2": 12}, "dip_in_reflectance": {"wavelength_nm": 610, "reflectance_percent": 39}, "interband_ε2": {"0.5 eV": 22, "0.75 eV": 23, "1 eV": 22, "1.25 eV": 17, "1.5 eV": 13, "2 eV": 12, "3 eV": 15, "5 eV": 12}, "colour_CIELAB": {"L*": 70, "a*": 0, "b*": -3, "C*": 3}, "sunlight_absorbed_by_an_opaque_piece_percent": 52, "daylight_through_a_10_nm_film_percent": 33, "width_of_hyperbolic_range_eV": 0.0, "absorption_of_a_small_sphere_in_water_um2_per_um3": {"400 to 700 nm": 12, "700 to 1350 nm": 8.0}, "mean_interband_ε2_from_800_to_2500_nm": 20}, "structure": {"cell": {"a": 3.784, "b": 3.839, "c": 3.999}, "sites": [["Nb", "1a", 0, 0, 0], ["Cu", "1g", 0, 0.5, 0.5], ["Zn", "1d", 0.5, 0, 0.5], ["Ga", "1f", 0.5, 0.5, 0]], "relaxed_in": "r²SCAN", "starting_structure": "a calculated one from the Alexandria database"}, "ground_state": {"method": "r²SCAN", "program": "dft", "energy_above_hull_meV_per_atom": 53, "magnetic_order": "none"}, "notes_on_the_results": {"notes": ["The free electrons' plasma energy is 4.49 eV (4.8 along a, 4.7 along b and 3.9 along c). The plasmon is given for light polarised along a, where the crystal conducts best. That polarisation's ε₁ first rises through zero at 1.19 eV, but with an ε₂ of 19 that is too damped to count as a plasmon. The lowest zero that is sharp, or has little loss, is the plasmon at 15.94 eV.", "Up to 8 eV, the mean ε₂ of the transitions between bands has local peaks of 23 at 0.8 eV, 15 at 2.9 eV and 13 at 6.2 eV. For light polarised along a, the ε₂ of the transitions between bands is already over 1 at 0.3 eV, the lowest energy that is looked at, so no onset is given. A clear window, in which it stays under 1 just above the plasmon, is looked for only where the plasmon lies under 5 eV.", "At 633 nm, depending on the polarisation, it reflects 41% along a, 39% along b and 39% along c, a contrast of 2 points.", "The absorption of a small sphere of it in water has no strong, clear peak between 0.5 and 5 eV, but rises to 40 μm² per μm³ by 5 eV. The sphere's plasmon needs ε₁ near −3.5 and a small ε₂.", "From 4.46 eV to 6.12 eV, ε₁ is negative for one polarisation and positive for another, and that is the widest of several such stretches. But to count as hyperbolic it has to be larger in size than ε₂ in both, and no such range is 0.05 eV wide. Within that stretch it comes nearest at 4.95 eV, where ε is −3.1 + 12i along a, 2.8 + 11i along b and 1.3 + 14i along c."]}, "run_times": {"this_property": ["r²SCAN single point with independent-particle optics (4 atoms, 1,024 k-points, 54 bands, k·p interpolation between the k-points): 43 s on 4 vCPUs (AMD EPYC)."]}}